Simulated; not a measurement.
{"step": "Ru(acac)(CO)2* → Ru(CO)2* + acac*", "abbreviations": {"acac": "acetylacetonate, C5H7O2"}, "face": "RuAl(110)", "about": "Part of a network of reactions for the thermal atomic layer deposition of RuAl on itself. The slab was cut from the crystal at rev-vdW-DF2's lattice (a = 2.993 Å), and is 6.3 Å thick, with its lowest 50% of atoms held and Al and Ru outermost. In rev-vdW-DF2 its surface energy is 42% above that of the lowest face that was tried, (100), at chemical potentials midway between those of the film's equilibria with its two neighbouring solids. In rev-vdW-DF2's tests of this slab with Cl, CO and an adatom, a finer k-mesh than the energies' moved an energy of adsorption by up to 0.007 eV (0.4%), a wider cell (where the site was the same) by 0.01 eV (0.6%), and more held layers by 0.05 eV (2.7%), where the percentages are of those energies' mean size. The clean slab has no moment in rev-vdW-DF2, but r²SCAN+rVV10 has a magnetic state that is 1 meV an atom lower, which isn't used.", "method": "Plane-wave PAW DFT in our DFT code. rev-vdW-DF2 made the structures and vibrations, from starts that learned potentials proposed, and r²SCAN+rVV10, optB88-vdW and RPBE are single points on those structures. optB88-vdW is close kin to rev-vdW-DF2, so their agreement shows little, and RPBE has no dispersion, so it binds large fragments too weakly. A star marks what is adsorbed. Each fragment is alone in its cell on a clean face, where a film that grows is crowded and rough. Energies are electronic, with no zero-point energy unless they say so. The slab is Al56Ru56, with its lowest 56 atoms held, in a cell of 1.77 nm² by 25 Å, with a dipole correction. Its k-mesh is 2×2 shifted for structures and 3×3 shifted for energies, which are extrapolated from a Gaussian smearing of 0.2 eV. Each energy had a search for lower electronic states. rev-vdW-DF2's also tested for a magnet, and the other methods have spin only where it found one. Wavenumbers are with the slab held still, so by the reduced mass the stretch of a bond to one of its atoms is too low, by up to about half where that atom is much the lighter. Reactants and products are each at their lowest found, and apart, from runs that aren't among those timed here. Atoms count as bonded within 1.22 times the sum of their covalent radii plus 0.1 Å, and hollows of different stacking aren't told apart.", "search": "The learned potential PET-MAD began 32 scans, and refined the lowest, which it also tried at 24 other places. Another learned potential climbed from 32 copies of the lowest tops. DFT tried 2 of the lowest paths, and a lower one may exist. Moves between sites and conformers are taken to be faster than the step. One calculator jumped between all these structures, which is the likely cause of any warning on its trajectory's energy.", "known_errors": ["Against 15 barriers of small molecules on Ru, Rh, Ir and NiAl, derived from measurements (three are those of functionals that match molecular beams, one of them RPBE), the mean absolute error was 0.41 eV (46% of the mean size) in rev-vdW-DF2, 0.50 (55%) in r²SCAN+rVV10, 0.35 (39%) in optB88-vdW and 0.16 (18%) in RPBE. On average rev-vdW-DF2 put the 7 from the gas 0.56 eV (77%) too low, the 5 splittings on the surface 0.29 eV (31%) too low and the 3 recombinations 0.28 eV (22%) too high. In rev-vdW-DF2, 29 differences between them of over 0.2 eV (0.87 on average) were 58% off, and 86% had the right sign. So rev-vdW-DF2 missed our pass mark (0.2 eV and 25%, with differences under 50% off and 85% right in sign). RPBE met it. Trends between faces are barely tested. No measured case had a halogen, a precursor or a large ligand, or was on Mo or a silicide.", "In all 26 whole reactions that were checked against tabulated enthalpies (of metal halides, carbonyls and RuO₄), all four methods put the way from the gaseous precursor to the film too far uphill, by a mean 1.6 to 1.9 eV a molecule (47% to 57% of the mean size). Their spread doesn't show this error, and how it's shared among the steps is unknown.", "A random 162 steps were searched again on PET-MAD alone, about three times as hard and from another seed. In rev-vdW-DF2 its top was over 0.1 eV lower (about 14% of a typical barrier) in 24, and that much higher in 11. Only 10 of the lower ones were converged saddles that lead to the products, and those were at most 0.5 eV lower.", "As a test of the program alone, VASP made r²SCAN+rVV10 single points on the same structures for 1099 steps of smaller fragments without spin. Its barriers differed from our DFT code's by a mean 0.004 eV (0.6% of their mean size), and by at most 0.03."], "outcome": "The top is a saddle that was converged on DFT's forces, with a negative curvature along its mode. DFT relaxations from its two sides gave the structures before and after it. Those could stop at 0.05 eV/Å, so either may be a shelf and no true minimum. It's the highest point of a path of several stages, not all of which DFT followed. The reactants are still whole on both sides of this saddle, so it only changes how they're bound. A further search went on from there towards the products, and its top lies 0.19 eV lower in rev-vdW-DF2.", "top_above_the_reactants_eV": {"rev-vdW-DF2": 0.92, "r²SCAN+rVV10": 0.8, "optB88-vdW": 0.89, "RPBE": 1.03, "range": "0.23 eV, 25% of their mean size (0.12 eV without RPBE)"}, "reaction_energy_eV": {"rev-vdW-DF2": -0.32, "r²SCAN+rVV10": -0.55, "optB88-vdW": -0.17, "RPBE": 0.11, "range": "0.66 eV, 230% of their mean size (0.38 eV without RPBE)", "signs": "differ, but only by RPBE's"}, "rates": {"about": "By transition-state theory, at kT/h over the highest in free energy of the top and the two sides, with no tunnelling, diffusion or count of equivalent paths. Where two fragments meet, a constant is per site, and is to be multiplied by both coverages. The adsorbate's atoms vibrate harmonically on a rigid slab, with imaginary modes and those under 50 cm⁻¹ raised to that, which understates the entropy of what is loosely bound.", "°C": [200, 300, 400], "forward": {"rev-vdW-DF2_zero_point_change_to_the_top_eV": -0.02, "rev-vdW-DF2_prefactor_over_the_top_at_300_°C_per_s": "2.5e+12", "log10_rate_constant_per_s": {"rev-vdW-DF2": [2.9, 4.5, 5.7], "r²SCAN+rVV10": [4.1, 5.6, 6.6], "optB88-vdW": [3.1, 4.7, 5.9], "RPBE": [1.7, 3.6, 4.9], "range": [2.4, 2.0, 1.7], "range_without_RPBE": [1.2, 1.1, 0.9]}}, "backward": {"rev-vdW-DF2_zero_point_change_to_the_top_eV": 0.01, "rev-vdW-DF2_prefactor_over_the_top_at_300_°C_per_s": "1.5e+14", "log10_rate_constant_per_s": {"rev-vdW-DF2": [0.8, 3.2, 4.8], "r²SCAN+rVV10": [-0.4, 2.2, 4.0], "optB88-vdW": [2.6, 4.7, 6.1], "RPBE": [4.2, 6.0, 7.2], "range": [4.6, 3.8, 3.2], "range_without_RPBE": [3.0, 2.5, 2.1]}}}, "in_rev-vdW-DF2": {"apart": {"Ru(acac)(CO)2*": "Ru to 1 Al and 2 Ru; C to 1 Ru (×4); O to 1 Ru", "Ru(CO)2*": "Ru to 2 Al and 2 Ru; C to 1 Al and 2 Ru (×2); O to 1 Ru", "acac*": "C to 1 Ru (×3); O to 1 Al; O to 1 Al and 1 Ru"}, "along_the_path": {"before": {"eV_against_the_top_on_the_structures_mesh": -0.67, "parting_Ru1–O7_Å": 2.15, "bonded": "Ru to 2 Al and 2 Ru; O to 1 Ru; C to 1 Ru (×3); O to 1 Al"}, "top": {"eV_against_the_top_on_the_structures_mesh": 0.0, "parting_Ru1–O7_Å": 2.11, "bonded": "Ru to 2 Al and 1 Ru; C to 1 Ru (×4); O to 1 Ru; O to 1 Al"}, "after": {"eV_against_the_top_on_the_structures_mesh": -0.56, "parting_Ru1–O7_Å": 2.35, "bonded": "Ru to 1 Al and 2 Ru; C to 1 Ru (×4); O to 1 Al and 1 Ru (×2); C to 1 Al and 1 Ru"}}, "at_the_top": {"bonds_to_the_slab_Å": {"Ru1–Al(s)": [2.4, 3.04], "Ru1–Ru(s)": [2.76], "C6–Ru(s)": [2.25], "O7–Ru(s)": [2.2], "C8–Ru(s)": [2.18], "C10–Ru(s)": [2.34], "O15–Al(s)": [1.84], "C18–Ru(s)": [1.99]}, "own_bonds_Å": {"C2–C6": 1.52, "Ru1–O7": 2.11, "C6–O7": 1.34, "C6–C8": 1.48, "C8–C10": 1.43, "C10–C11": 1.51, "C10–O15": 1.39, "Ru1–C16": 1.82, "C16–O17": 1.17, "Ru1–C18": 2.02, "C18–O19": 1.19}, "bader_charge_e": -1.87, "bader_charges_e": {"Ru1": 0.18, "C2": 0.02, "C6": 0.52, "O7": -1.09, "C8": -0.12, "C10": 0.39, "C11": 0.02, "O15": -1.25, "C16": 0.81, "O17": -1.12, "C18": 0.74, "O19": -1.11}, "work_function_eV": {"clean": 4.91, "with_it": 4.85}, "d_band_centre_of_the_bonded_atoms_when_clean_eV": -0.83, "largest_move_of_a_slab_atom_Å": 0.26, "wavenumbers_cm-1": "103i 52 63 69 82 98 121 152 172 176 202 209 215 245 256 262 273 302 355 367 397 409 420 422 445 500 513 535 569 613 774 824 856 944 993 996 1011 1082 1149 1245 1265 1349 1351 1401 1407 1412 1425 1437 1747 1859 2905 2916 2953 2981 3020 3026 3032", "structure_Å": "Ru1 0.00 0.00 2.03; C2 -1.32 4.16 3.05; H3 -1.27 5.22 2.78; H4 -2.35 3.80 2.91; H5 -1.06 4.07 4.12; C6 -0.34 3.31 2.26; O7 -0.61 2.00 2.33; C8 1.04 3.83 2.20; H9 1.16 4.77 2.76; C10 2.26 3.10 2.02; C11 3.43 3.42 2.92; H12 4.38 3.05 2.51; H13 3.27 2.89 3.88; H14 3.51 4.50 3.11; O15 2.22 1.77 1.64; C16 -0.68 -1.58 2.63; O17 -1.10 -2.58 3.09; C18 1.79 -0.94 2.02; O19 2.50 -1.19 2.94; Al(s) 1.51 1.61 -0.06; Al(s) -0.99 -0.07 -0.15; Ru(s) 1.60 -1.06 0.04; Ru(s) -0.95 2.57 0.23; Ru(s) 1.56 4.32 0.14"}}, "notes": ["Whatever has over nine atoms other than H is in a wider cell than the rest. Each energy is taken against its own cell's clean slab."], "run_times": ["a search for a fragment's poses with the learned potential PET-MAD (131 atoms): 1,912 s on 16 vCPUs (Intel Xeon).", "a search for a step's saddles with the learned potential PET-MAD, 2 runs (131 atoms): 2,404 to 4,286 s each on 16 vCPUs (AMD EPYC).", "rev-vdW-DF2 search for a saddle and its ends in our DFT code, with the learned potential PET-MAD choosing the steps, 3 runs (131 atoms): 1,816 to 5,977 s each on 16 vCPUs (AMD EPYC, Intel Xeon).", "rev-vdW-DF2 relaxation of a slab in our DFT code (112 atoms): 59 s on 16 vCPUs (Intel Xeon).", "rev-vdW-DF2 single point on a slab in our DFT code, with a search for lower electronic states, 3 runs (112 to 131 atoms): 43 to 1,091 s each on 16 vCPUs (AMD EPYC, Intel Xeon).", "r²SCAN+rVV10 single point on a slab in our DFT code, with a search for lower electronic states, 2 runs (112 to 131 atoms): 177 to 619 s each on 16 vCPUs (AMD EPYC, Intel Xeon).", "optB88-vdW single point on a slab in our DFT code, with a search for lower electronic states, 2 runs (112 to 131 atoms): 102 to 302 s each on 16 vCPUs (AMD EPYC, Intel Xeon).", "RPBE single point on a slab in our DFT code, with a search for lower electronic states, 2 runs (112 to 131 atoms): 69 to 98 s each on 16 vCPUs (AMD EPYC).", "searches for saddles and their ends with a learned potential, and not DFT (131 atoms): 48 s on one shared H100.", "rev-vdW-DF2 force constants of an adsorbate by finite differences in our DFT code, 4 runs (131 atoms): 741 to 2,063 s each on 16 vCPUs (AMD EPYC, Intel Xeon)."]}